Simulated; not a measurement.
{"step": "cyclo[CCH(O)CH2CH2CHCHCH2CH2]* + O* → cyclo[CCH(O)CH2CH2CCHCH2CH2]* + OH*", "face": "Ir(100)", "about": "Part of a network of reactions for the thermal atomic layer deposition of Ir on itself. The slab was cut from the crystal at rev-vdW-DF2's lattice (a = 3.859 Å), and is 7.7 Å thick, with its lowest 60% of atoms held. In rev-vdW-DF2 its surface energy is 22% above that of the lowest face that was tried, (111). In rev-vdW-DF2's tests of this slab with Cl, CO and an adatom, a finer k-mesh than the energies' moved an energy of adsorption by up to 0.009 eV (0.5%), a wider cell (where the site was the same) by 0.02 eV (0.9%), and more held layers by 0.06 eV (3.3%), where the percentages are of those energies' mean size. This face is as it was cut. A real clean Ir(100) takes on a denser, nearly hexagonal top layer, which many adsorbates undo, and which wasn't calculated.", "method": "Plane-wave PAW DFT in our DFT code. rev-vdW-DF2 made the structures and vibrations, from starts that learned potentials proposed, and r²SCAN+rVV10, optB88-vdW and RPBE are single points on those structures. optB88-vdW is close kin to rev-vdW-DF2, so their agreement shows little, and RPBE has no dispersion, so it binds large fragments too weakly. A star marks what is adsorbed. Each fragment is alone in its cell on a clean face, where a film that grows is crowded and rough. Energies are electronic, with no zero-point energy unless they say so. The slab is Ir125, with its lowest 75 atoms held, in a cell of 1.86 nm² by 25 Å, with a dipole correction. Its k-mesh is 2×2 shifted for structures and 3×3 shifted for energies, which are extrapolated from a Gaussian smearing of 0.2 eV. Each energy had a search for lower electronic states. rev-vdW-DF2's also tested for a magnet, and the other methods have spin only where it found one. Wavenumbers are with the slab held still, so by the reduced mass the stretch of a bond to one of its atoms is too low, by up to about half where that atom is much the lighter. Reactants and products are each at their lowest found, and apart, from runs that aren't among those timed here. Atoms count as bonded within 1.22 times the sum of their covalent radii plus 0.1 Å, and hollows of different stacking aren't told apart.", "search": "The learned potential PET-MAD began 18 scans and 40 guesses with the bonds half made, and refined the lowest, which it also tried at 24 other places. Another learned potential climbed from 32 copies of the lowest tops. DFT tried 4 of the lowest paths, and a lower one may exist. Moves between sites and conformers are taken to be faster than the step. One calculator jumped between all these structures, which is the likely cause of any warning on its trajectory's energy.", "known_errors": ["Against 15 barriers of small molecules on Ru, Rh, Ir and NiAl, derived from measurements (three are those of functionals that match molecular beams, one of them RPBE), the mean absolute error was 0.41 eV (46% of the mean size) in rev-vdW-DF2, 0.50 (55%) in r²SCAN+rVV10, 0.35 (39%) in optB88-vdW and 0.16 (18%) in RPBE. On average rev-vdW-DF2 put the 7 from the gas 0.56 eV (77%) too low, the 5 splittings on the surface 0.29 eV (31%) too low and the 3 recombinations 0.28 eV (22%) too high. In rev-vdW-DF2, 29 differences between them of over 0.2 eV (0.87 on average) were 58% off, and 86% had the right sign. So rev-vdW-DF2 missed our pass mark (0.2 eV and 25%, with differences under 50% off and 85% right in sign). RPBE met it. Trends between faces are barely tested. No measured case had a halogen, a precursor or a large ligand, or was on Mo or a silicide.", "A random 162 steps were searched again on PET-MAD alone, about three times as hard and from another seed. In rev-vdW-DF2 its top was over 0.1 eV lower (about 14% of a typical barrier) in 24, and that much higher in 11. Only 10 of the lower ones were converged saddles that lead to the products, and those were at most 0.5 eV lower.", "As a test of the program alone, VASP made r²SCAN+rVV10 single points on the same structures for 1099 steps of smaller fragments without spin. Its barriers differed from our DFT code's by a mean 0.004 eV (0.6% of their mean size), and by at most 0.03."], "outcome": "The top is a saddle that was converged on DFT's forces, with a negative curvature along its mode. DFT relaxations from its two sides gave the structures before and after it. Those could stop at 0.05 eV/Å, so either may be a shelf and no true minimum.", "top_above_the_reactants_eV": {"rev-vdW-DF2": 1.26, "r²SCAN+rVV10": 1.24, "optB88-vdW": 1.35, "RPBE": 1.31, "range": "0.11 eV, 9% of their mean size (0.11 eV without RPBE)"}, "reaction_energy_eV": {"rev-vdW-DF2": -0.6, "r²SCAN+rVV10": -0.65, "optB88-vdW": -0.58, "RPBE": -0.59, "range": "0.07 eV, 12% of their mean size (0.07 eV without RPBE)", "signs": "agree"}, "rates": {"about": "By transition-state theory, at kT/h over the highest in free energy of the top and the two sides, with no tunnelling, diffusion or count of equivalent paths. Where two fragments meet, a constant is per site, and is to be multiplied by both coverages. The adsorbate's atoms vibrate harmonically on a rigid slab, with imaginary modes and those under 50 cm⁻¹ raised to that, which understates the entropy of what is loosely bound.", "°C": [200, 300, 400], "forward": {"rev-vdW-DF2_zero_point_change_to_the_top_eV": -0.11, "rev-vdW-DF2_prefactor_over_the_top_at_300_°C_per_s": "1.1e+13", "log10_rate_constant_per_s": {"rev-vdW-DF2": [0.6, 2.9, 4.5], "r²SCAN+rVV10": [0.9, 3.1, 4.6], "optB88-vdW": [-0.2, 2.2, 3.8], "RPBE": [0.2, 2.5, 4.1], "range": [1.1, 0.9, 0.8], "range_without_RPBE": [1.1, 0.9, 0.8]}}, "backward": {"rev-vdW-DF2_zero_point_change_to_the_top_eV": -0.13, "rev-vdW-DF2_prefactor_over_the_top_at_300_°C_per_s": "9.5e+12", "log10_rate_constant_per_s": {"rev-vdW-DF2": [-5.5, -2.2, 0.0], "r²SCAN+rVV10": [-5.8, -2.5, -0.1], "optB88-vdW": [-6.2, -2.8, -0.4], "RPBE": [-5.8, -2.5, -0.2], "range": [0.7, 0.6, 0.4], "range_without_RPBE": [0.7, 0.6, 0.4]}}}, "in_rev-vdW-DF2": {"apart": {"cyclo[CCH(O)CH2CH2CHCHCH2CH2]*": "O to 2 Ir; C to 2 Ir (×2); C to 1 Ir; H to 1 Ir", "O*": "O to 2 Ir", "OH*": "O to 2 Ir", "cyclo[CCH(O)CH2CH2CCHCH2CH2]*": "O to 2 Ir; C to 2 Ir (×2); C to 1 Ir"}, "along_the_path": {"before": {"eV_against_the_top_on_the_structures_mesh": -1.2, "parting_C13–H14_Å": 1.14, "forming_H14–O21_Å": 3.42, "bonded": "O to 2 Ir (×2); C to 2 Ir; C to 1 Ir (×2)"}, "top": {"eV_against_the_top_on_the_structures_mesh": 0.0, "parting_C13–H14_Å": 1.32, "forming_H14–O21_Å": 1.34, "bonded": "O to 2 Ir (×2); C to 2 Ir (×3); H to 1 Ir"}, "after": {"eV_against_the_top_on_the_structures_mesh": -1.12, "parting_C13–H14_Å": 2.45, "forming_H14–O21_Å": 0.98, "bonded": "O to 2 Ir (×2); C to 2 Ir (×2); C to 1 Ir"}}, "at_the_top": {"bonds_to_the_slab_Å": {"O1–Ir(s)": [2.08, 2.1], "C4–Ir(s)": [2.04, 2.14], "C11–Ir(s)": [2.19, 2.46], "C13–Ir(s)": [2.1, 2.29], "H14–Ir(s)": [1.98], "O21–Ir(s)": [1.99, 2.16]}, "own_bonds_Å": {"O1–C2": 1.44, "C2–C4": 1.51, "C4–C5": 1.53, "C5–C8": 1.53, "C8–C11": 1.52, "C11–C13": 1.49, "C13–H14": 1.32, "C13–C15": 1.53, "C2–C18": 1.54, "C15–C18": 1.55}, "bader_charge_e": -1.33, "bader_charges_e": {"O1": -0.94, "C2": 0.48, "C4": -0.22, "C5": 0.03, "C8": 0.06, "C11": -0.17, "C13": -0.34, "C15": 0.04, "C18": 0.03, "O21": -0.84}, "work_function_eV": {"clean": 5.81, "with_it": 4.94}, "d_band_centre_of_the_bonded_atoms_when_clean_eV": -2.03, "largest_move_of_a_slab_atom_Å": 0.3, "wavenumbers_cm-1": "1315i 110 145 159 210 240 254 270 275 295 309 334 361 415 436 465 503 504 535 609 665 689 746 774 811 832 898 913 929 958 986 1017 1026 1057 1074 1116 1156 1167 1174 1194 1214 1234 1250 1261 1287 1297 1302 1324 1335 1399 1400 1415 1442 2550 2813 2863 2888 2917 2935 2946 2954 2988 2993", "structure_Å": "O1 0.00 0.00 1.57; C2 1.13 -0.08 2.45; H3 0.93 -0.97 3.08; C4 2.43 -0.30 1.72; C5 3.58 -0.51 2.71; H6 3.22 -1.05 3.61; H7 4.35 -1.16 2.25; C8 4.25 0.82 3.07; H9 3.84 1.25 4.00; H10 5.32 0.68 3.22; C11 4.03 1.82 1.94; H12 4.95 2.45 1.76; C13 2.78 2.62 1.87; H14 3.43 3.77 1.92; C15 1.65 2.53 2.89; H16 0.79 3.05 2.44; H17 1.93 3.12 3.78; C18 1.17 1.14 3.40; H19 0.15 1.27 3.80; H20 1.79 0.83 4.26; O21 4.24 4.74 1.46; Ir(s) -0.06 -1.45 0.05; Ir(s) -0.03 1.43 0.05; Ir(s) 2.67 -1.41 0.02; Ir(s) 2.73 1.25 0.28; Ir(s) 5.49 1.34 0.03; Ir(s) 2.63 4.14 0.16; Ir(s) 5.53 4.17 0.06"}}, "notes": ["Whatever has over nine atoms other than H is in a wider cell than the rest. Each energy is taken against its own cell's clean slab."], "run_times": ["a search for a fragment's poses with the learned potential PET-MAD (145 atoms): 998 s on 16 vCPUs (Intel Xeon).", "a search for a step's saddles with the learned potential PET-MAD (146 atoms): 3,558 s on 16 vCPUs (AMD EPYC).", "rev-vdW-DF2 search for a saddle and its ends in our DFT code, with the learned potential PET-MAD choosing the steps, 2 runs (146 atoms): 1,158 to 2,264 s each on 16 vCPUs (AMD EPYC, Intel Xeon).", "rev-vdW-DF2 relaxation of a slab in our DFT code (125 atoms): 186 s on 16 vCPUs (Intel Xeon).", "a run of our DFT code that needed more memory, 2 runs (125 to 146 atoms): 310 to 450 s each on 16 vCPUs (AMD EPYC, Intel Xeon).", "rev-vdW-DF2 single point on a slab in our DFT code, with a search for lower electronic states, 2 runs (125 to 146 atoms): 471 to 863 s each on 32 vCPUs (AMD EPYC, Intel Xeon).", "r²SCAN+rVV10 single point on a slab in our DFT code, with a search for lower electronic states, 2 runs (125 to 146 atoms): 405 to 450 s each on 16 vCPUs (AMD EPYC).", "optB88-vdW single point on a slab in our DFT code, with a search for lower electronic states, 2 runs (125 to 146 atoms): 155 to 325 s each on 16 vCPUs (AMD EPYC, Intel Xeon).", "RPBE single point on a slab in our DFT code, with a search for lower electronic states, 2 runs (125 to 146 atoms): 231 to 628 s each on 16 vCPUs (Intel Xeon).", "rev-vdW-DF2 single point on a slab in our DFT code, with a search for lower electronic states (125 atoms): 291 s on 16 vCPUs (Intel Xeon).", "searches for saddles and their ends with a learned potential, and not DFT (146 atoms): 18 s on one shared H100.", "rev-vdW-DF2 force constants of an adsorbate by finite differences in our DFT code, 4 runs (146 atoms): 1,217 to 2,600 s each on 16 vCPUs (AMD EPYC, Intel Xeon)."]}